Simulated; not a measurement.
{"formula": "SrZnMnSe3", "space_group": "Cmcm", "property": "magnetic ground state among collinear orders", "method": {"name": "r²SCAN", "program": "dft", "known_error": "On insulators without a U in our tests, it told rightly whether a magnet has a net moment or is an antiferromagnet in 124 of 135, missed measured ordered moments by 0.4 μB on average, and gave an order to 9 of 22 that really have none. Its competing phases and elements may have used any of our builds. Put on one zero, their energies agreed within 0.13 meV per atom in nine of ten, but about one magnetic run in fifty ended in another state."}, "notes": ["The moments are spins alone, and a site's is that within a sphere whose radius is about 0.4 of its atom's shortest bond.", "A label such as Se2 counts that element's sites, in the structure's order."], "caution": "Some of these results are doubtful; see the notes after them.", "structure": {"cell": {"a": 4.03, "b": 13.583, "c": 10.406}, "sites": [["Sr", "4c", 0, 0.2429, 0.25], ["Zn", "4c", 0, 0.5263, 0.25], ["Mn", "4a", 0, 0, 0], ["Se", "4c", 0, 0.9203, 0.25], ["Se", "8f", 0, 0.3688, 0.5616]], "relaxed_in": "r²SCAN", "starting_structure": "a calculated one from the Open Quantum Materials Database"}, "values": {"magnetic_order": "antiferromagnetic", "kind_of_order_is_decided_in_this_method": true, "net_moment_μB_per_formula_unit": 0.0, "site_moments_μB": {"Mn": [4.48, -4.48], "Se2": [0.04, -0.04]}, "list_of_orders": [{"order": "the ground state's order (spins opposed in none of the Mn–Mn pairs at 4.03 Å, all at 5.20 Å and all at 7.08 Å)", "energy_meV_per_magnetic_atom": -17.0}, {"order": "spins opposed in none of the Mn–Mn pairs at 4.03 Å, all at 5.20 Å and none at 7.08 Å", "energy_meV_per_magnetic_atom": -16.8}, {"order": "spins opposed in all of the Mn–Mn pairs at 4.03 Å, all at 5.20 Å and half at 7.08 Å", "energy_meV_per_magnetic_atom": -12.0}, {"order": "spins opposed in none of the Mn–Mn pairs at 4.03 Å, half at 5.20 Å and all at 7.08 Å", "energy_meV_per_magnetic_atom": -9.8}, {"order": "parallel spins", "energy_meV_per_magnetic_atom": 0}]}, "ground_state": {"method": "r²SCAN", "program": "dft", "energy_above_hull_meV_per_atom": 86}, "notes_on_the_results": {"notes": ["By their coarse meshes of k-points, the list's energies can be several meV off.", "In a separate calculation of its elastic constants at 0 K, a strain lowered the structure's energy, so it came out mechanically unstable. These values are for it undistorted.", "Spins are parallel out to 4.03 Å, and opposed in all of the Mn–Mn pairs at 5.20 Å and in all at 6.58 Å. The spins form alternating (011) layers, 4.1 Å apart.", "This is the lowest state found from nine collinear starts. The list's distances and energies, per Mn, are from rougher runs with fewer k-points, on the structure relaxed from parallel spins. With the full k-points, and relaxed only where that promised a gain, this state lies 17.1 meV per Mn below parallel spins. Relaxing this order promised next to no gain, so its structure is the one to which the parallel start relaxed. The list leaves out further states, from −8.7 up.", "Without a U, the gap in r²SCAN of a compound with moments on an open d shell can be several times too narrow."]}}